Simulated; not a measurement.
{"formula": "SrZrO3", "space_group": "P4mm", "property": "piezoelectric response", "method": {"name": "r²SCAN, from the Berry phases and stresses of strained cells, the Born charges and the vibrations at Γ, at 0 K", "program": "dft", "known_error": "In our tests of r²SCAN on three crystals like wurtzite, d₃₃ was 2 to 20% from the measured one, and a soft crystal's coefficients, or those whose electrons' and atoms' parts largely cancel, can be much further off."}, "notes": ["The coefficients are the independent ones of one domain, in Voigt's notation, with x along a and y in the plane of a and b. e is for a held strain, and d for a free crystal. Both change sign in the inverted crystal.", "The remaining notes are on the crystal's structure and ground state.", "The gap in r²SCAN is typically 20 to 30% too narrow, by our tests."], "caution": "Some of these results are doubtful; see the notes after them.", "structure": {"cell": {"a": 4.138, "c": 4.184}, "sites": [["Sr", "1a", 0, 0, 0], ["Zr", "1b", 0.5, 0.5, 0.4603], ["O", "1b", 0.5, 0.5, 0.9435], ["O", "2c", 0.5, 0, 0.4211]], "relaxed_in": "r²SCAN", "starting_structure": "a calculated one from the Materials Project"}, "values": {"largest_longitudinal_e_C_per_m2": 6.09, "largest_longitudinal_d_pC_per_N": null, "largest_shear_d_pC_per_N": null, "size_of_hydrostatic_d_pC_per_N": 14.9, "largest_longitudinal_g_mV_m_per_N": 57.4, "largest_thickness_coupling_k2_percent": 27.9, "largest_shear_thickness_coupling_k2_percent": 35.2, "largest_clamped_film_e31f_C_per_m2": null, "largest_harvesting_figure_GPa": null, "e_C_per_m2": {"e15": 5.68, "e31": -0.5, "e33": 5.74}, "d_pC_per_N": null, "elastic_constants_GPa": {"C11": 306, "C12": 84.6, "C13": 92.9, "C33": 223, "C44": 49.7, "C66": 80.4}}, "ground_state": {"method": "r²SCAN", "program": "dft", "energy_above_hull_meV_per_atom": 49, "magnetic_order": "none"}, "notes_on_the_results": {"notes": ["Strain coefficients, for a free crystal, as calculated but too unsure to count: d₁₅ = 114, d₃₁ = −9.2 and d₃₃ = 33.4 pC/N.", "The longitudinal e is largest in size along any direction 33° from c, at +6.09 C/m². Of that, −0.01 comes from the electrons with the atoms held, and +6.10 from the atoms' shifts.", "A plate's most nearly longitudinal thickness vibration has a coupling k² of up to 27.9%, with the plate's normal along c. Along it, the static permittivity with the cell held is 43.0, and the stiffness against stretching is 223 GPa. A shear thickness vibration's k² is up to 35.2%, with the normal along any direction normal to c. Its motion is along (x, y, z) = (0.00, 0.00, 1.00) if the normal lies along x, with an e of 5.68 C/m² in size and a stiffness at zero field of 49.7 GPa. The static permittivity along that normal is 135.", "A clamped film's transverse coefficient e₃₁,f is too unsure to count as a result, since a small error in the forces would change it by more than a quarter.", "The strain coefficients d are too unsure to count one by one, since together they would change by more than a quarter with C₁₁, C₂₂, … C₆₆ each 1 GPa stiffer and the vibrations stiffer by their likely error. Most of that change comes from the vibrations, the lowest of which is at 53 cm⁻¹. So stiffened, the largest longitudinal d would be 35.8 pC/N and the largest shear coefficient would be 78.1 pC/N. A plate's largest voltage coefficient g is less sensitive, and is 57.4 mV m/N in size, with the field along c. The hydrostatic coefficient, which is the polarisation that an equal pressure on all sides gives, is less sensitive, and is 14.9 pC/N in size. For a field along the polar axis, in whichever sense gives the larger result, the least of the three principal strain coefficients is −9.2 pC/N.", "Those oversensitive figures came out as follows: e₃₁,f 5.33 C/m², e₃₁,f²/ε 27.0 GPa, the largest longitudinal d 49.0 pC/N and the largest shear coefficient 114.3 pC/N.", "The remaining notes are on the crystal's structure and ground state.", "The crystal lies 49 meV per atom above another structure of this formula, a measured one (COD 1528398) in space group Pnma."]}, "run_times": {"this_property": ["r²SCAN DFPT Γ-point phonons, permittivity and Born charges with their ground state (5 atoms, 128 k-points, further k-points of its own for the field's response): 13 s on 4 vCPUs (AMD EPYC).", "r²SCAN single point with Berry-phase polarisation, 5 runs (5 atoms, 6×6×6 k-mesh): 3 to 4 s each on 4 vCPUs (AMD EPYC), summing to 19 s.", "Together these used 2.1 vCPU-minutes."]}}